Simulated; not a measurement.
{"formula": "InTe", "space_group": "R3m", "property": "Seebeck coefficient against doping and temperature", "of": {"carriers": "electrons"}, "method": {"name": "Boltzmann equation at a constant relaxation time, on HSE06's bands with spin–orbit coupling, as our own script fitted them to its levels and r²SCAN's", "program": "The DFT code and BoltzTraP2 26.3.1", "known_error": "In our tests on 16 doped crystals with gaps under 1 eV in r²SCAN, it missed 66 measured coefficients by 20 μV/K in the median, and nine in ten by under 70. Our checks add no k-points between the lines that a note describes, so a value can occasionally be off by several times what they show, above all where many bands cross near an edge, as in a supercell."}, "notes": ["Each mass is that of one parabolic band with as many electrons and the same conductivity or Seebeck coefficient. Those are of the electrons alone, and count the undoped crystal's own among them.", "The values without an axis are for grains of all orientations side by side.", "While one sign of carrier conducts, the coefficient depends on how the relaxation time changes with energy, and not on its length. The second set of values has scattering in proportion to the density of states, which in doped crystals missed measurements by more, nearly always falling short, and sometimes had the wrong sign.", "The highest power factor is sought among the dopings of 10¹⁷ to 10²¹ per cm³ that give the coefficient the carriers' own sign, and leave the Fermi level within 0.5 eV of the gap.", "Doping only moves the Fermi level in the static crystal's bands, which is crude at 10²¹ per cm³. Phonon drag and polarons are left out, and whether the crystal can be so doped or so heated isn't calculated.", "The remaining notes are on the crystal's structure and ground state.", "Without spin–orbit coupling, a narrow gap in r²SCAN+rVV10 of a compound of Sb, Te, Hg or Tl can be too wide as well as too narrow."], "caution": "Some of these results are doubtful; see the notes after them.", "structure": {"cell": {"a": 4.312, "c": 26.659}, "sites": [["In", "3a", 0, 0, 0], ["In", "3a", 0, 0, 0.1042], ["Te", "3a", 0, 0, 0.2816], ["Te", "3a", 0, 0, 0.4894]], "relaxed_in": "r²SCAN+rVV10", "starting_structure": "a calculated one from the Open Quantum Materials Database"}, "values": {"net_doping_per_cm3": [1e+18, 1e+19, 1e+20, 1e+21], "seebeck_coefficient_microvolt_per_K": {"300 K": [-430, -242, -89, -30], "600 K": [-532, -336, -158, -57], "900 K": [-571, -398, -212, -84]}, "seebeck_coefficient_with_scattering_by_density_of_states_microvolt_per_K": {"300 K": [-298, -143, -54, -8], "600 K": [-440, -252, -98, -10], "900 K": [-460, -313, -136, -18]}, "seebeck_coefficient_by_axis_microvolt_per_K": {"a": {"300 K": [-433, -244, -90, -36], "600 K": [-535, -339, -162, -66], "900 K": [-591, -405, -220, -94]}, "c": {"300 K": [-426, -238, -86, -12], "600 K": [-525, -329, -150, -32], "900 K": [-531, -383, -195, -57]}}, "conductivity_over_relaxation_time_1e18_per_ohm_m_s": {"300 K": [0.12, 1.2, 11, 70], "600 K": [0.11, 1.1, 10, 68], "900 K": [0.099, 0.96, 9.1, 65]}, "conductivity_over_relaxation_time_by_axis_1e18_per_ohm_m_s": {"a": {"300 K": [0.11, 1.1, 10, 77], "600 K": [0.1, 1.0, 9.8, 75], "900 K": [0.098, 0.95, 9.1, 72]}, "c": {"300 K": [0.13, 1.3, 11, 56], "600 K": [0.11, 1.1, 10, 53], "900 K": [0.1, 0.97, 9.0, 49]}}, "undoped_seebeck_coefficient_microvolt_per_K": {"600 K": -61, "900 K": -69}, "undoped_seebeck_coefficient_with_scattering_by_density_of_states_microvolt_per_K": {"600 K": 283, "900 K": 206}, "undoped_seebeck_coefficient_by_axis_microvolt_per_K": {"a": {"600 K": -503, "900 K": -375}, "c": {"600 K": 294, "900 K": 200}}, "undoped_conductivity_over_relaxation_time_1e18_per_ohm_m_s": {"600 K": 0.0007, "900 K": 0.025}, "undoped_conductivity_over_relaxation_time_by_axis_1e18_per_ohm_m_s": {"a": {"600 K": 0.00047, "900 K": 0.017}, "c": {"600 K": 0.0012, "900 K": 0.039}}, "undoped_carriers_of_each_sign_per_cm3": {"600 K": 3300000000000000.0, "900 K": 1.3e+17}, "fermi_level_above_the_conduction_band_bottom_eV": {"300 K": [-0.05, 0.02, 0.13, 0.41], "600 K": [-0.17, -0.05, 0.1, 0.4], "900 K": [-0.32, -0.14, 0.06, 0.38]}, "conductivity_mass_in_electron_masses": {"300 K": [0.23, 0.24, 0.27, 0.4], "600 K": [0.26, 0.27, 0.28, 0.42], "900 K": [0.29, 0.29, 0.31, 0.44]}, "seebeck_mass_in_electron_masses": {"300 K": [0.61, 0.64, 0.67, 0.99], "600 K": [0.67, 0.68, 0.71, 0.97], "900 K": [0.73, 0.73, 0.76, 0.99]}, "highest_power_factor_over_relaxation_time_1e10_W_per_m_K2_s": {"300 K": 9.0, "600 K": 25, "900 K": 49}, "doping_at_that_power_factor_per_cm3": {"300 K": 5e+19, "600 K": 2e+20, "900 K": 5e+20}, "seebeck_coefficient_at_that_power_factor_microvolt_per_K": {"300 K": -130, "600 K": -120, "900 K": -118}, "gap_of_these_bands_eV": 0.9}, "ground_state": {"method": "r²SCAN+rVV10", "program": "dft", "energy_above_hull_meV_per_atom": 0, "magnetic_order": "none"}, "notes_on_the_results": {"notes": ["The bands are r²SCAN's, corrected by a fit to HSE06's own levels at 53 k-points. Near the edges the fit misses a point that is left out of it by about 1 meV, on average.", "The bands have a gap of 0.90 eV, against a gap of 0.65 eV in r²SCAN with spin–orbit coupling.", "Within 0.3 eV of their bottom, the conduction bands have minima at the zone-boundary point k = (0, 0, 1.5) (one valley), at the zone-boundary point k = (0, 0.5, 1) (3 valleys, 0.03 eV higher) and at the zone-boundary point k = (0.5, 0, 0.5) (3 valleys, 0.30 eV higher). Here k is in the reciprocal axes of the conventional cell. Valleys with a barrier of under 15 meV between them count as one. Where two bands cross, the interpolation can make the crossing look like a valley.", "The sums count the calculated bands' states within 1.2 eV of the band edges, with BoltzTraP2's limit on the Fermi function's argument (fd._FD_XMAX) set to 60. For the second set, our script finds the mean squared velocity at each energy in bins of 0.005 meV, on up to eight randomly shifted k-meshes.", "BoltzTraP2 interpolated the bands from 1,340 k-points that symmetry leaves distinct, and misses further points near the edges by about 1 meV. The crystal's lattice planes lie up to 8.9 Å apart, so each k-point near a band edge was put on a line of 16 across the zone, at right angles to those planes. As a check, the sums were repeated with lines of half as many, and with a Fourier series that is smoother from one line to the next, each time with other random shifts. That changes the given tables of Seebeck coefficients and conductivities by 3% or less, with a coefficient's size taken as at least 86 μV/K and at most 500.", "The undoped crystal's own electrons and holes change the coefficient by 10 μV/K or more up to 10¹⁸ per cm³ at 900 K, and the second set's often at heavier doping and lower temperature too. Those values hang on the gap, and on giving electrons and holes the same relaxation time.", "The undoped values hang on the gap, and the coefficient above all on the assumption that electrons and holes have the same relaxation time. At 600 and 900 K the two sets disagree even in its sign, so the bands alone don't settle it. At 600 K they hold only for a perfect crystal, since a real one's defects can outnumber so few carriers. At 300 K so few carriers cross the gap that they aren't given."]}, "run_times": {"this_property": ["r²SCAN single point, 2 runs (4 atoms): 6 s (81 k-points) and 9 s (338 k-points) on 4 vCPUs (AMD EPYC).", "r²SCAN single point with band energies, 2 runs (4 atoms, 196 k-points): 8 s (bands at 9 k-points) and 13 s (bands at 88 k-points) on 4 vCPUs (AMD EPYC).", "r²SCAN+SOC single point with band energies, 3 runs (4 atoms, 196 k-points): from 9 s (bands at 42 k-points) to 20 s (bands at 114 k-points) on 16 vCPUs (AMD EPYC), summing to 45 s.", "r²SCAN+SOC single point with band energies, 2 runs (4 atoms, 196 k-points): 13 s (bands at 8 k-points) and 21 s (bands at 27 k-points) on 4 vCPUs (AMD EPYC).", "Gaussian-process model of a hybrid's correction to the bands, 3 runs: 1 s each on 4 vCPUs (Intel Xeon), summing to 3 s.", "HSE06+SOC single point with band energies, 2 runs (4 atoms, 49 k-points, light settings): 89 s (bands at 20 k-points) and 99 s (bands at 25 k-points) on 16 vCPUs (AMD EPYC).", "r²SCAN+SOC single point with band energies, 5 runs (4 atoms, 196 k-points): from 46 s to 50 s (both of those: bands at 221 k-points) on 16 vCPUs (Intel Xeon), summing to 4.0 min.", "BoltzTraP2, band interpolation and Boltzmann transport, 3 runs (4 atoms, 10 bands): from 43 s to 87 s (both of those: 1,340 irreducible k-points) on 4 vCPUs, summing to 3.1 min.", "BoltzTraP2, band interpolation and search for valleys (4 atoms, 10 bands, 243 irreducible k-points): 17 s on 4 vCPUs (AMD EPYC).", "Together these used 2.4 vCPU-hours."]}}